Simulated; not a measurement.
{"formula": "ZnMnSe2", "space_group": "P3m1", "property": "dielectric response", "method": {"name": "r²SCAN finite displacements for the vibrations and the Born charges, by forces and Berry phases, and PBEsol+U (U = 3.9 eV on Mn) perturbation theory for the electronic permittivity, at 0 K, in its magnetic order and averaged over that order's domains", "program": "dft", "known_error": "In our tests on magnetic insulators, nearly all with a U, PBEsol's electronic permittivity on its own structures was typically 17% above the measured one (17 crystals, whose mean errors ran from 5 to 40%), and in CrN, where it stood in as it does here, both permittivities were about 35% above those of one measured film."}, "notes": ["The indices and the reflectance, at normal incidence, hold well below the gap and above the vibrations, and the polarisability is by Clausius and Mossotti's relation.", "Tensors have x along a and y in the plane of a and b, and a Born tensor is that of the atom at its site's listed position, with a row for each direction of the field. An element's sites are numbered in the structure's order.", "The listed frequencies are harmonic, at Γ and transverse, with each degenerate set given once. Stability away from Γ wasn't calculated.", "The static permittivity is for a cell that keeps its shape, so it leaves out any part from a piezoelectric strain.", "The remaining notes are on the crystal's structure and ground state.", "r²SCAN can choose the wrong magnetic order, or give one to a crystal that really has none."], "caution": "Some of these results are doubtful; see the notes after them.", "structure": {"cell": {"a": 4.05, "c": 6.728}, "sites": [["Zn", "1a", 0, 0, 0], ["Mn", "1b", "1/3", "2/3", 0.4983], ["Se", "1a", 0, 0, 0.6341], ["Se", "1b", "1/3", "2/3", 0.1205]], "relaxed_in": "r²SCAN", "starting_structure": "a calculated one from the Alexandria database"}, "values": {"static_permittivity": 9.47, "electronic_permittivity": 6.65, "ionic_permittivity": 2.81, "refractive_index": 2.58, "principal_refractive_indices": [2.579, 2.579, 2.579], "birefringence": 0.0, "reflectance_below_the_gap": 0.195, "electronic_polarisability_Å3_per_formula_unit": 14.9, "static_permittivity_tensor": [[9.41, 0, 0], [0, 9.41, 0], [0, 0, 9.59]], "electronic_permittivity_tensor": [[6.65, 0, 0], [0, 6.65, 0], [0, 0, 6.65]], "born_charges_e": [{"site": "Zn", "mean": 2.09, "tensor": [[2.07, 0, 0], [0, 2.07, 0], [0, 0, 2.11]]}, {"site": "Mn", "mean": 1.87, "tensor": [[1.82, 0, 0], [0, 1.82, 0], [0, 0, 1.96]]}, {"site": "Se1", "mean": -1.93, "tensor": [[-1.88, 0, 0], [0, -1.88, 0], [0, 0, -2.03]]}, {"site": "Se2", "mean": -2.02, "tensor": [[-2.01, 0, 0], [0, -2.01, 0], [0, 0, -2.04]]}], "infrared_active_frequencies_cm-1": [50, 167, 191, 201, 219, 223], "permittivity_that_each_adds": [0.03, 0.06, 1.02, 0.53, 0.39, 0.78], "other_optical_frequencies_cm-1": [], "highest_polar_longitudinal_frequency_cm-1": 251}, "ground_state": {"method": "r²SCAN", "program": "dft", "energy_above_hull_meV_per_atom": 15, "magnetic_order": "antiferromagnetic"}, "notes_on_the_results": {"notes": ["Those differ slightly, which adds to the error of any difference between the runs, and can by itself fail a check.", "Perturbation theory here doesn't take r²SCAN with spin, so the electronic permittivity is PBEsol+U's, on the same structure. HSE06 gave no electronic permittivity. The response to a field didn't converge with the k-points of our usual mesh, and no finer one was run. So PBEsol stood in for HSE06, with a U of 3.9 eV on Mn. In our tests PBEsol+U's value was 8 to 34% above HSE06's in seven magnets, and 81% in one with a narrow gap, so it doesn't compare well with another crystal's in HSE06.", "Of the 2.81 that the ions add to the mean permittivity, 1.02 comes from the vibration at 191 cm⁻¹ (kinetic energy 52% Zn and 48% Se), 0.78 from that at 223 cm⁻¹ (58% Mn and 42% Se) and 0.53 from that at 201 cm⁻¹ (55% Se and 44% Zn). The polar vibrations' mean frequency, weighted by what each adds and taken over inverse squares, is 205 cm⁻¹. That leaves out those under 191 cm⁻¹, which together add only 0.10.", "The lowest optical vibration's kinetic energy is 53% Se, 25% Zn and 22% Mn, and the highest one's 58% Mn and 42% Se.", "For comparison, the crystal was relaxed again and calculated wholly in PBEsol, with a U of 3.9 eV on Mn. Its volume there is 0.2% larger. Its gap on the k-mesh is then 1.45 eV. That gives a mean electronic permittivity of 6.64 and a static one of 9.31, with the lowest vibration at 46 cm⁻¹. That relaxation, and any run in PBEsol with phonons or Berry phases, count in this record's times, but not in its values.", "A separate calculation in HSE06, on the structure that is given, and free to go on to a finer k-mesh, gave a mean electronic permittivity of 5.70.", "The remaining notes are on the crystal's structure and ground state.", "A non-collinear magnetic order, of which none was calculated, is likely to be lower.", "In its magnetic order, a distortion shifts atoms by up to 0.02 Å, which is averaged out in the structure that is given.", "Without a U, the gap in r²SCAN of a compound with moments on an open d shell can be several times too narrow."]}, "run_times": {"this_property": ["r²SCAN finite-difference Γ-point phonons with their ground state (16 atoms, 48 k-points, spin-polarised): 5.8 min on 16 vCPUs (AMD EPYC).", "r²SCAN single point with Berry-phase polarisation, 25 runs (16 atoms, 80 k-points, spin-polarised): 19 to 46 s each on 16 vCPUs (AMD EPYC), summing to 16 min.", "HSE06 single point (16 atoms, 16 k-points, spin-polarised): 50 s on 16 vCPUs (AMD EPYC).", "HSE06 DFPT permittivity and Born charges with their ground state (16 atoms, 16 k-points, spin-polarised): 42 min on 32 vCPUs (AMD EPYC).", "PBEsol+U single point (16 atoms, 36 k-points, spin-polarised): 22 s on 4 vCPUs (AMD EPYC).", "PBEsol+U single point, 2 runs (16 atoms, 96 k-points, spin-polarised): 16 to 18 s each on 16 vCPUs (AMD EPYC).", "PBEsol+U single point with band energies, 6 runs (16 atoms, 96 k-points, spin-polarised): from 15 s (bands at 7 k-points) to 46 s (bands at 96 k-points) on 16 vCPUs (AMD EPYC), summing to 2.9 min.", "PBEsol+U DFPT permittivity and Born charges with their ground state (16 atoms, 16 k-points, spin-polarised): 2.8 min on 16 vCPUs (AMD EPYC).", "PBEsol+U DFPT permittivity and Born charges with their ground state (16 atoms, 72 k-points, further k-points of its own for the field's response, spin-polarised): 2.6 min on 16 vCPUs (AMD EPYC).", "PBEsol+U relaxation (16 atoms, 36 k-points, spin-polarised, 4 steps): 12 s on 16 vCPUs (AMD EPYC).", "PBEsol+U DFPT Γ-point phonons, permittivity and Born charges with their ground state (16 atoms, 72 k-points, further k-points of its own for the field's response, spin-polarised): 5.8 min on 16 vCPUs (AMD EPYC).", "Together these used 32 vCPU-hours."]}}